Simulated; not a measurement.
{"material": "amorphous InGaZnO₄", "defect": "Tl in place of In", "method": "These results are calculated by density functional theory, in the hybrid HSE06 unless a key names another functional. The film is modelled by 6 periodic cells, with no surface, which were chosen from 8 for a low energy and a wide gap. First the learned potential PET-MAD-S 1.6 quenched them from the melt at about 60 K/ps, with springs to keep hot anions from pairing. r²SCAN then aged each by keeping whichever of over 100 local disturbances lowered it, and r²SCAN+rVV10 relaxed it to zero stress. Plain r²SCAN then relaxed its atoms once more. Each site is a random In atom of a cell. The film only relaxes about the defect, and isn't melted or annealed with it, so an impurity that was there during growth may be bonded otherwise. Our plane-wave PAW DFT code relaxed each charge at fixed volume and spin, first in r²SCAN (500 eV) from distorted starts and from the neighbouring charges' structures, and then in HSE06 (450 eV) from the best of those, at the k-point (¼, ¼, ¼), with Γ too for the band edges. Spin–orbit coupling and zero-point motion are left out. Charged cells have Kumagai and Oba's correction, and vertical levels that of Gake et al., both in our own code, with the film's dielectric constants from perturbation theory in r²SCAN, at Γ in one to three of its cells.", "known_error": "In our tests, mostly on vacancies, H and main-group guests in oxides and nitrides, a site's thermodynamic level in HSE06 moved by 0.05 eV in VASP at the same structures (root mean square), by 0.2 in a cell four times as large, and by 0.2 with 60% more starts, which moved a mean of six sites by 0.1. Most hardly moved, and a few by 1 eV or more. Those starts moved HSE06's vertical levels by 0.4 eV, and formation energies in both HSE06 and r²SCAN by 0.2, apart from two sites in Si₃N₄. Where we compared them, HSE06's gaps of such cells lay from about 1.5 eV under measured ones (SiO₂ and AlN) to about 1 over (Nb₂O₅), so whether a level near an edge is in a real film's gap isn't settled.", "check_against_measurements": "In HSE06, eleven vertical levels in amorphous oxides were 0.9 eV from measured absorption, photoemission and detrapping energies (root mean square), which misses our bar of 0.6, though an absorption also has the attraction that these leave out. The error in a change was 1.2 eV, against 2.1 for predicting none. HSE06's thermodynamic levels in two silicate glasses failed against redox potentials in melts: under 80% of pairs were in order, and changes were worse than predicting none. A melt compensates each charge and these cells don't, and the errors follow the defect's charge, by about 1 eV for each unit.", "definitions": "A level is the Fermi level at which two relaxed charges are equal in energy, whatever barrier lies between them. A vertical level keeps the atoms of its first charge, and has no attraction between electron and hole. Each method's edges are its own highest filled and lowest empty levels of the same cell with nothing added. They can be tail states, and they and the film's own traps can lie on the miscoordinated atoms that a fast quench leaves. U is the level at which a charge gains an electron less that at which it loses one. It is given only at sites where every carrier is on or beside the defect, and the spin on the Tl changes in both steps with no bond between anions made or broken, so its mean needn't be the difference of the mean levels. A carrier counts as spread if under about half of it lies in a sphere of 15 atoms' volume. So small a cell can't hold a shallow, hydrogen-like state. A state with no unpaired electron is spin-restricted. Each method has its own state of each charge, which is the lowest that it found, except that one with a spread carrier has to be 0.7 eV lower to count, and one with a carrier trapped elsewhere 0.5 eV. Charges that weren't tried can be lower, as the film itself can trap further carriers. A bond is any contact within 0.45 Å of the covalent radii's sum that no third atom bridges at over 80°. Formation energies have the Fermi level at the method's own valence edge, and exchange atoms with hcp Tl and tetragonal In. They leave out what the glass itself gained, where undoing the defect shows a gain. If the Tl held all the change, its formal valence would be the charge plus 3. An atom's spin or share is that in its Voronoi cell.", "charges_tried": ["+1", "0", "−1", "−2"], "site": "5 of 6", "place_angstrom": [8.05, 1.34, 9.71], "bonds_of_the_In_that_was_there_in_r2scan": "O at 2.08, O at 2.09, O at 2.13, O at 2.15, O at 2.18 Å", "the_host_cells_atoms_by_number_of_bonds_in_r2scan": {"Ga": {"4": 8, "5": 6, "6": 1}, "In": {"5": 9, "6": 6}, "O": {"3": 26, "4": 33, "5": 1}, "Zn": {"4": 9, "5": 6}}, "structure_before_relaxing_made_from_the_r2scan_host": {"lattice_angstrom": [[10.6, -0.059, 0.395], [-0.066, 11.175, 0.141], [0.393, 0.138, 10.858]], "positions_angstrom": {"Ga1": [1.38, 1.58, 4.5], "Ga2": [7.53, 7.0, 7.79], "Ga3": [9.62, 3.79, 11.62], "Ga4": [6.83, 8.03, 1.94], "Ga5": [9.24, 5.79, 5.77], "Ga6": [1.79, 3.6, 10.09], "Ga7": [7.7, 9.01, 9.91], "Ga8": [8.9, 9.95, 2.84], "Ga9": [10.63, 9.94, 10.48], "Ga10": [6.16, 10.02, 4.34], "Ga11": [10.18, 0.3, 7.82], "Ga12": [4.55, 5.73, 8.02], "Ga13": [0.6, 0.94, 1.08], "Ga14": [3.79, 7.86, 2.95], "Ga15": [2.96, 10.73, 3.1], "In16": [4.74, 8.88, 8.29], "In17": [4.04, 1.18, 6.01], "In18": [5.61, 6.95, 5.17], "In19": [6.97, 5.19, 2.85], "In20": [2.23, 6.42, 6.03], "In21": [6.56, 4.03, 5.97], "In22": [4.73, 2.64, 8.94], "In23": [10.04, 5.07, 8.82], "In24": [2.7, 0.05, 8.93], "In25": [8.59, 1.82, 3.44], "In26": [10.65, 8.45, 7.77], "In27": [0.81, 7.82, 3.64], "In28": [9.82, 7.12, 0.9], "In29": [0.23, 4.5, 3.02], "O30": [0.6, 2.84, 11.37], "O31": [8.21, 6.08, 9.19], "O32": [2.21, 4.14, 2.46], "O33": [0.51, 6.43, 2.05], "O34": [2.48, 11.25, 4.87], "O35": [0.88, 3.6, 8.49], "O36": [1.32, 8.24, 10.39], "O37": [10.33, 5.34, 10.89], "O38": [8.12, 6.76, 2.06], "O39": [5.58, 7.15, 3.04], "O40": [2.74, 2.77, 5.14], "O41": [0.54, 1.57, 6.31], "O42": [2.83, 6.67, 3.99], "O43": [5.39, 4.55, 9.18], "O44": [3.86, 10.44, 7.25], "O45": [8.47, 1.33, 7.61], "O46": [1.84, 1.09, 2.49], "O47": [6.68, 8.7, 5.5], "O48": [3.15, 2.37, 10.46], "O49": [8.86, 3.96, 2.55], "O50": [7.97, 11.05, 4.67], "O51": [1.2, -0.35, -0.07], "O52": [6.78, 8.56, 8.34], "O53": [3.13, 1.77, 7.86], "O54": [9.65, 8.81, 4.06], "O55": [5.58, 0.54, 4.77], "O56": [8.51, 3.34, 10.25], "O57": [6.19, 5.92, 7.02], "O58": [2.16, 9.14, 2.52], "O59": [5.65, 2.38, 6.96], "O60": [4.06, 10.01, 10.06], "O61": [4.07, 7.58, 6.56], "O62": [4.29, 9.35, 4.07], "O63": [10.51, 2.56, 4.36], "O64": [3.48, 7.29, 1.2], "O65": [7.12, 10.67, 10.28], "O66": [7.86, 2.65, 5.19], "O67": [10.95, 5.73, 5.14], "O68": [5.98, 4.92, 0.96], "O69": [9.68, 0.44, 2.34], "O70": [9.35, 9.18, 1.2], "O71": [4.34, 11.2, 1.99], "O72": [1.4, 8.38, 5.66], "O73": [4.21, 7.08, 9.25], "O74": [0.95, 6.62, 7.83], "O75": [9.0, 7.33, 6.73], "O76": [7.11, 1.85, 1.99], "O77": [5.32, 4.84, 4.45], "O78": [6.61, 8.07, 11.09], "O79": [1.01, 10.21, 8.31], "O80": [9.51, 10.02, 7.08], "O81": [9.87, 11.61, 9.85], "O82": [7.02, 9.69, 2.68], "O83": [9.47, 8.56, 9.65], "O84": [2.6, 5.19, 10.42], "O85": [4.55, 2.83, 2.53], "O86": [6.02, 1.85, 10.33], "O87": [9.13, 4.42, 7.02], "O88": [7.72, 5.6, 4.8], "O89": [3.25, 4.88, 7.04], "Zn90": [2.38, 8.95, 0.52], "Zn91": [7.26, 0.97, 6.08], "Zn92": [7.14, 4.77, 10.0], "Zn93": [3.66, 4.05, 3.83], "Zn94": [3.07, 9.4, 5.75], "Zn95": [8.57, 9.28, 5.63], "Zn96": [1.99, 3.18, 6.99], "Zn97": [5.28, 6.62, 10.97], "Zn98": [5.12, -0.26, 0.12], "Zn99": [5.55, 1.21, 2.92], "Zn100": [2.28, 5.76, 1.36], "Zn101": [5.82, 2.95, 1.01], "Zn102": [2.97, 2.49, 1.53], "Zn103": [9.54, 2.65, 6.36], "Zn104": [2.14, 6.77, 9.43], "Tl105": [8.05, 1.34, 9.71]}}, "gap_in_hse06_ev": 2.5, "gap_in_r2scan_ev": 1.34, "levels": [{"charges": "+1/0", "above_valence_edge_in_hse06_ev": 0.28, "below_conduction_edge_in_hse06_ev": 2.22, "above_valence_edge_in_r2scan_ev": 0.03, "notes_on_hse06": ["Here the spin changes on the atoms beside the Tl, and hardly on the Tl itself."]}, {"charges": "0/−1", "above_valence_edge_in_hse06_ev": 3.02, "below_conduction_edge_in_hse06_ev": -0.52, "above_valence_edge_in_r2scan_ev": 1.95, "notes_on_hse06": ["Here it lies above the conduction edge, so charge −1 is at best metastable."]}, {"charges": "−1/−2", "above_valence_edge_in_hse06_ev": 2.44, "below_conduction_edge_in_hse06_ev": 0.07, "above_valence_edge_in_r2scan_ev": 1.6, "notes_on_hse06": ["Here neither charge is the lowest anywhere in the gap."]}, {"charges": "0/−2", "above_valence_edge_in_hse06_ev": 2.73, "below_conduction_edge_in_hse06_ev": -0.22, "above_valence_edge_in_r2scan_ev": 1.78, "notes_on_hse06": ["Here it lies above the conduction edge, so charge −2 is at best metastable."]}], "vertical_levels": [{"from_charge": "+1", "to_charge": "0", "above_valence_edge_in_hse06_ev": 1.73, "below_conduction_edge_in_hse06_ev": 0.77}, {"from_charge": "−1", "to_charge": "0", "above_valence_edge_in_hse06_ev": 1.41, "below_conduction_edge_in_hse06_ev": 1.1}, {"from_charge": "−1", "to_charge": "−2", "above_valence_edge_in_hse06_ev": 3.21, "below_conduction_edge_in_hse06_ev": -0.7, "notes_on_hse06": ["Here it lies within the conduction band."]}, {"from_charge": "−2", "to_charge": "−1", "above_valence_edge_in_hse06_ev": 1.4, "below_conduction_edge_in_hse06_ev": 1.1}], "u_by_charge_in_hse06_ev": {"−1": -0.58}, "states_in_hse06": [{"charge": "+1", "unpaired_electrons": 1, "carriers": "on or beside the defect", "lowest_of_the_charges_tried_at_fermi_levels": "below 0.28 eV", "formation_energy_in_r2scan_ev": 2.63, "correction_included_in_hse06_ev": 0.18, "bonds_of_the_added_Tl": "O at 2.09, O at 2.13, O at 2.18, O at 2.25, O at 2.36 Å", "atoms_with_most_spin": [{"atom": "O79", "spin": 0.48, "from_the_added_atom_angstrom": 4.5, "bonds": "Ga at 2.07, In at 2.12, Ga at 2.21, In at 2.32 Å"}, {"atom": "O81", "spin": 0.45, "from_the_added_atom_angstrom": 2.4, "bonds": "Ga at 1.90, Ga at 1.99, Tl at 2.36 Å"}], "other_minima": [{"uncorrected_energy_over_this_in_hse06_ev": -0.44, "unpaired_electrons": 1, "carriers": "some trapped elsewhere in the film"}, {"uncorrected_energy_over_this_in_hse06_ev": -0.09, "unpaired_electrons": 1, "carriers": "some trapped elsewhere in the film"}], "unpaired_electrons_tried_in_either_method": [1], "starts": {"HSE06": 4, "r²SCAN": 23}, "largest_force_ev_per_angstrom": 0.028, "relaxed_positions_of_atoms_that_moved_over_0.15_angstrom": {"Ga9": [10.71, 9.78, 10.52], "Ga11": [10.19, 0.33, 7.64], "In24": [2.72, 0.2, 9.1], "O65": [7.22, 10.68, 10.4], "O80": [9.67, 10.01, 6.92], "O81": [10.08, 11.47, 9.68]}}, {"charge": "0", "unpaired_electrons": 0, "lowest_of_the_charges_tried_at_fermi_levels": "above 0.28 eV", "formation_energy_in_r2scan_ev": 2.67, "bonds_of_the_added_Tl": "O at 2.13, O at 2.14, O at 2.18, O at 2.23, O at 2.25 Å", "other_minima": [{"uncorrected_energy_over_this_in_hse06_ev": 0.45, "unpaired_electrons": 0}], "unpaired_electrons_tried_in_either_method": [0], "starts": {"HSE06": 3, "r²SCAN": 12}, "largest_force_ev_per_angstrom": 0.022}, {"charge": "−1", "unpaired_electrons": 1, "carriers": "on or beside the defect", "formation_energy_in_r2scan_ev": 4.62, "correction_included_in_hse06_ev": -0.04, "bonds_of_the_added_Tl": "O at 2.17, O at 2.31, O at 2.37, O at 2.45 Å", "atoms_with_most_spin": [{"atom": "Tl105", "spin": 0.37}, {"atom": "O65", "spin": 0.17, "from_the_added_atom_angstrom": 2.2, "bonds": "Ga at 1.82, Zn at 1.93, Tl at 2.17 Å"}, {"atom": "O56", "spin": 0.12, "from_the_added_atom_angstrom": 2.3, "bonds": "Ga at 1.82, Zn at 2.00, Tl at 2.31, In at 2.44 Å"}], "unpaired_electrons_tried_in_either_method": [1], "starts": {"HSE06": 1, "r²SCAN": 17}, "largest_force_ev_per_angstrom": 0.021, "relaxed_positions_of_atoms_that_moved_over_0.15_angstrom": {"Ga2": [7.28, 7.19, 7.43], "Ga4": [6.78, 8.23, 2.09], "Ga9": [10.68, 9.8, 10.62], "Ga10": [5.75, 9.87, 5.24], "Ga11": [10.25, 0.42, 7.62], "Ga13": [0.55, 0.94, 1.29], "Ga15": [3.33, 10.62, 3.4], "In16": [4.41, 8.88, 8.32], "In17": [4.14, 1.2, 5.9], "In18": [5.21, 6.72, 5.14], "In19": [6.98, 5.35, 2.84], "In20": [2.15, 6.29, 6.08], "In21": [6.72, 3.99, 5.92], "In23": [9.89, 5.12, 8.85], "In24": [2.45, 0.16, 9.1], "In25": [8.63, 2.13, 3.38], "In27": [0.72, 7.98, 3.68], "In28": [9.81, 7.13, 1.09], "O31": [8.06, 6.27, 8.93], "O33": [0.58, 6.51, 2.15], "O37": [10.26, 5.49, 10.91], "O38": [8.12, 6.96, 2.23], "O41": [0.66, 1.7, 6.22], "O42": [3.22, 6.37, 4.19], "O44": [4.58, 10.32, 6.75], "O45": [8.73, 1.44, 7.79], "O47": [6.58, 8.17, 5.7], "O48": [3.02, 2.26, 10.35], "O49": [8.93, 4.1, 2.52], "O50": [7.35, 10.72, 5.6], "O51": [1.14, -0.42, 0.21], "O52": [6.53, 8.54, 8.41], "O53": [3.22, 1.59, 7.79], "O55": [5.07, 0.36, 4.27], "O56": [8.49, 3.62, 10.18], "O57": [6.1, 5.75, 6.93], "O58": [2.24, 9.1, 2.69], "O60": [3.95, 10.12, 10.03], "O61": [3.95, 7.29, 6.82], "O62": [4.21, 9.09, 4.32], "O66": [7.93, 2.44, 5.26], "O69": [9.65, 0.47, 2.66], "O71": [4.29, 10.91, 1.86], "O72": [1.4, 8.22, 5.6], "O73": [4.15, 7.03, 9.38], "O76": [7.24, 1.89, 1.89], "O77": [5.49, 4.66, 4.32], "O79": [2.15, 9.53, 7.98], "O80": [9.97, 10.07, 6.87], "O81": [10.86, 11.29, 9.44], "O82": [7.01, 9.84, 2.87], "O83": [9.49, 8.76, 9.53], "O84": [2.44, 5.15, 10.42], "O85": [4.6, 2.65, 2.37], "O88": [7.92, 5.38, 4.75], "O89": [3.15, 4.74, 7.11], "Zn90": [2.41, 9.07, 0.66], "Zn91": [7.28, 1.02, 6.58], "Zn92": [7.05, 4.97, 9.86], "Zn93": [3.79, 3.9, 3.7], "Zn94": [2.73, 9.58, 6.05], "Zn97": [5.3, 6.76, 11.03], "Zn98": [5.1, -0.25, -0.05], "Zn99": [5.75, 0.87, 2.57], "Zn102": [3.0, 2.37, 1.44], "Tl105": [8.33, 1.32, 10.13]}}, {"charge": "−2", "unpaired_electrons": 0, "carriers": "on or beside the defect", "formation_energy_in_r2scan_ev": 6.22, "correction_included_in_hse06_ev": 0.2, "bonds_of_the_added_Tl": "O at 2.29, O at 2.56 Å", "unpaired_electrons_tried_in_either_method": [0, 2], "starts": {"HSE06": 1, "r²SCAN": 43}, "largest_force_ev_per_angstrom": 0.038, "relaxed_positions_of_atoms_that_moved_over_0.15_angstrom": {"Ga1": [1.48, 1.65, 4.4], "Ga2": [7.29, 7.17, 7.41], "Ga4": [6.79, 8.23, 2.08], "Ga7": [7.59, 8.98, 9.79], "Ga9": [10.66, 9.82, 10.61], "Ga10": [5.76, 9.86, 5.25], "Ga11": [10.28, 0.42, 7.59], "Ga13": [0.53, 0.97, 1.29], "Ga15": [3.35, 10.61, 3.4], "In16": [4.39, 8.88, 8.32], "In17": [4.16, 1.2, 5.9], "In18": [5.21, 6.71, 5.13], "In19": [6.98, 5.34, 2.83], "In20": [2.15, 6.29, 6.08], "In21": [6.73, 3.99, 5.91], "In23": [9.87, 5.09, 8.87], "In24": [2.49, 0.16, 9.12], "In25": [8.64, 2.16, 3.41], "In26": [10.8, 8.46, 7.84], "In27": [0.73, 7.97, 3.68], "In28": [9.8, 7.14, 1.07], "O31": [8.06, 6.27, 8.91], "O33": [0.59, 6.53, 2.13], "O37": [10.33, 5.5, 10.91], "O38": [8.12, 6.95, 2.22], "O40": [2.89, 2.74, 5.05], "O41": [0.71, 1.7, 6.21], "O42": [3.22, 6.37, 4.19], "O44": [4.58, 10.31, 6.75], "O45": [8.8, 1.46, 7.77], "O47": [6.59, 8.16, 5.67], "O48": [3.0, 2.23, 10.35], "O49": [8.93, 4.12, 2.5], "O50": [7.35, 10.71, 5.65], "O51": [1.1, -0.41, 0.22], "O52": [6.48, 8.47, 8.4], "O53": [3.26, 1.59, 7.79], "O55": [5.08, 0.35, 4.28], "O56": [8.51, 3.7, 10.15], "O57": [6.1, 5.73, 6.92], "O58": [2.24, 9.1, 2.69], "O60": [3.92, 10.1, 10.05], "O61": [3.95, 7.27, 6.8], "O62": [4.21, 9.08, 4.31], "O65": [7.03, 10.67, 9.98], "O66": [7.93, 2.44, 5.28], "O69": [9.66, 0.48, 2.71], "O71": [4.29, 10.93, 1.86], "O72": [1.4, 8.21, 5.6], "O73": [4.13, 7.03, 9.38], "O76": [7.2, 1.98, 1.99], "O77": [5.49, 4.66, 4.32], "O78": [6.68, 8.16, 11.2], "O79": [2.19, 9.49, 7.97], "O80": [10.02, 10.06, 6.84], "O81": [10.95, 11.23, 9.37], "O82": [7.01, 9.84, 2.87], "O83": [9.45, 8.79, 9.52], "O85": [4.58, 2.68, 2.37], "O86": [5.89, 1.86, 10.44], "O88": [7.93, 5.38, 4.74], "O89": [3.15, 4.74, 7.1], "Zn90": [2.39, 9.07, 0.66], "Zn91": [7.32, 1.01, 6.65], "Zn92": [7.05, 4.97, 9.86], "Zn93": [3.78, 3.93, 3.69], "Zn94": [2.73, 9.59, 6.04], "Zn97": [5.31, 6.78, 11.01], "Zn98": [5.12, -0.24, -0.06], "Zn99": [5.71, 0.94, 2.58], "Zn102": [3.01, 2.34, 1.41], "Tl105": [8.58, 1.16, 10.39]}}]}